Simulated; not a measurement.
{"formula": "TaV3Mo6", "space_group": "P-1", "property": "orbital make-up of the electronic states", "method": {"name": "r²SCAN, with Löwdin's projections of the states", "program": "our DFT code", "known_error": "In our tests on 61 crystals, our DFT code and VASP agreed within 0.05 eV on a centre and 1 point on a share nine times in ten, but another choice of orbitals often changes a share by 10 to 60% of itself, and typically moves a centre by 0.1 eV, or by 0.3 for an early metal's d and 0.7 for a metal's p."}, "notes": ["Our DFT code projects the states on free atoms' orbitals, made orthogonal by Löwdin's method, and our own script averages over energy, so counts and shares are approximate.", "A shell's centre is the mean energy of the middle 80% of its filled states, over all its element's atoms, and its marks are the means around their 10% and 90% points. Its count includes its share of the bonds, so a formally empty shell has one too.", "Energies are from the Fermi level, and states are counted down to −17 eV. A shell may have gaps between its marks, so its centre is a mean and needn't be a level. Weight in a distant band can pull a mark far out, and the centre too.", "Densities of states are of both spins, and are converged to about 5%, except beside narrow peaks and in dips. Those at the Fermi level are averaged over about 0.1 eV, so beside a steep edge they take in its tail.", "The rest of the states lies in shells that aren't named, such as most elements' outer s, or in no orbital, as between the atoms. Most metals' empty p shells aren't projected on, so their neighbours' counts and shares take in part of that weight.", "These states are calculated without spin–orbit coupling, which would split Ta 5d."], "values": {"filled_shells": {"Ta 5d": {"electrons_per_atom": 4.0, "centre_eV": -2.18, "lower_mark_eV": -4.2, "upper_mark_eV": -0.5}, "V 3d": {"electrons_per_atom": 3.9, "centre_eV": -1.54, "lower_mark_eV": -3.5, "upper_mark_eV": -0.3}, "Mo 4d": {"electrons_per_atom": 5.2, "centre_eV": -2.49, "lower_mark_eV": -4.2, "upper_mark_eV": -0.8}}, "states_at_the_fermi_level_per_eV_per_atom": 0.6, "mean_states_per_eV_per_atom_in_ranges_from_the_fermi_level": {"−1.5 to 0 eV": 1.19, "−0.3 to 0 eV": 0.75, "0 to 0.3 eV": 0.53, "0 to 1.5 eV": 0.67}, "shares_at_the_fermi_level_percent": {"Mo 4d": 38, "V 3d": 37, "Ta 5d": 8, "the rest": 17}, "states_at_the_fermi_level_per_eV_per_atom_of_its_element": {"Ta 5d": 0.46, "V 3d": 0.75, "Mo 4d": 0.38}}, "structure": {"cell": {"a": 2.737, "b": 8.755, "c": 12.648, "alpha": 89.62, "beta": 85.76, "gamma": 89.74}, "sites": [["Ta", "2i", 0.1494, 0.1312, 0.0528], ["V", "2i", 0.2533, 0.3756, 0.7477], ["V", "2i", 0.3475, 0.1245, 0.4504], ["V", "2i", 0.445, 0.383, 0.1534], ["Mo", "2i", 0.0445, 0.3783, 0.3499], ["Mo", "2i", 0.0485, 0.8761, 0.3547], ["Mo", "2i", 0.1514, 0.6195, 0.0535], ["Mo", "2i", 0.2565, 0.8702, 0.7445], ["Mo", "2i", 0.346, 0.6276, 0.4503], ["Mo", "2i", 0.4447, 0.8707, 0.1557]], "relaxed_in": "r²SCAN", "starting_structure": "a calculated one from the Alexandria database"}, "ground_state": {"method": "r²SCAN", "program": "our DFT code", "energy_above_hull_meV_per_atom": 58, "magnetic_order": "none"}, "notes_on_the_results": {"notes": ["Within 1.5 eV of the Fermi level the density of states, per eV and atom and averaged over about 0.1 eV, is highest (1.40) at −1.05 eV. Within 1.5 eV of the Fermi level it is lowest (0.49) at +0.60 eV."]}, "run_times": {"this_property": ["Our DFT code, r²SCAN single point with density of states (20 atoms, 156 k-points, 1,152-point k-mesh for the density of states): 5.8 min on 16 vCPUs (Intel Xeon)."]}}